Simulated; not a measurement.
{"formula": "Zr2Mn3Ni", "space_group": "R-3m", "property": "electric field gradients and quadrupole couplings", "method": {"name": "r²SCAN", "program": "our DFT code", "known_error": "In our tests on 74 crystals, none a known magnet or with a U, 83 quadrupole couplings lay typically 10% from the measured ones, but small ones can be far off, and in four salts with nearly degenerate d orbitals Fe's Mössbauer splittings were mostly 1.6 to 3 times too large."}, "notes": ["The gradients are for atoms at rest. Vzz is the tensor's principal value of largest size. A coupling is the size of eQVzz/h, for the isotope's tabulated quadrupole moment Q (Stone, IAEA, INDC(NDS)-0833, 2021).", "The gradient at Ni is less sure than the known error says. In our repeats of gradients over 0.3 × 10²¹ V/m² that passed our other checks, our DFT code's and VASP's sizes differed by over a quarter at 17 of 48 sites of Ni and 12 of 44 of Ir, against 4% of all others.", "The gradients are those of the magnetic state, whose order, uneven filling of the orbitals or slight distortion can give a site a gradient or an asymmetry that the structure's symmetry forbids. Where it makes a site's atoms differ, the largest is given. An NQR line leaves out the hyperfine field of that order, which would split it.", "The remaining notes are on the crystal's structure and ground state.", "r²SCAN can give a metal moments that are too large, or that the real one lacks, and can choose the wrong order.", "r²SCAN's large moments on Mn made several metals' volumes over 5% too large in our tests."], "caution": "Some of these results are doubtful; see the notes after them.", "structure": {"cell": {"a": 5.222, "c": 12.182}, "sites": [["Zr", "6c", 0, 0, 0.3739], ["Mn", "9d", 0.5, 0, 0.5], ["Ni", "3a", 0, 0, 0]], "relaxed_in": "r²SCAN", "starting_structure": "a calculated one from the Alexandria database"}, "values": {"sites": {"Zr": {"Vzz_1e21_V_per_m2": -3.28, "asymmetry": 0.0, "isotope": "91Zr", "quadrupole_coupling_size_MHz": 14.0, "highest_NQR_line_MHz": 4.19}, "Mn": {"Vzz_1e21_V_per_m2": -3.23, "asymmetry": 0.02, "Vzz_axis": "at 43° to its shortest bond (to Ni)", "isotope": "55Mn", "quadrupole_coupling_size_MHz": 25.8, "highest_NQR_line_MHz": 7.74}, "Ni": {"Vzz_1e21_V_per_m2": -2.61, "asymmetry": 0.0, "isotope": "61Ni", "quadrupole_coupling_size_MHz": 10.2, "highest_NQR_line_MHz": 5.11}}}, "ground_state": {"method": "r²SCAN", "program": "our DFT code", "energy_above_hull_meV_per_atom": 0, "magnetic_order": "ferrimagnetic"}, "notes_on_the_results": {"notes": ["Among the atoms of Mn, Vzz lies along 3 different directions.", "By Löwdin's projections, Mn's d orbitals hold 5.72 electrons, and dxy + dx²−y² − (dxz + dyz)/2 − dz² is −0.05, with z along the axis of Vzz. These counts move charge from anions to cations, so they compare only between sites with like neighbours, and to about 0.03 electron. A positive imbalance makes Vzz more positive, but uneven p orbitals, which aren't counted, often outweigh it.", "At Zr and Ni, a coarser mesh of k-points may change the gradient by up to a quarter, or by 0.04 × 10²¹ V/m² where it is small.", "The remaining notes are on the crystal's structure and ground state.", "Learned potentials relaxed some other structures of this formula and put them higher, and DFT didn't calculate them, so one may still be lower."]}, "run_times": {"this_property": ["Our DFT code, r²SCAN single point with electric field gradients, 2 runs (6 atoms, spin-polarised): 32 s (13×13×13 k-mesh) and 69 s (16×16×16 k-mesh) on 16 vCPUs (AMD EPYC).", "Our DFT code, r²SCAN single point (6 atoms, 1,024 k-points, spin-polarised): 56 s on 4 vCPUs (AMD EPYC).", "Together these used 31 vCPU-minutes."]}}